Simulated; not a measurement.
{"formula": "AgSeF6", "space_group": "P312", "property": "relaxed structure and formation energy", "method": {"name": "r²SCAN", "program": "dft", "known_error": "On oxides and halides in our tests, it missed measured formation enthalpies by 0.07 eV per atom and volumes by 1% on average. Its competing phases and elements may have used any of our builds. Put on one zero, their energies agreed within 0.13 meV per atom in nine of ten, but about one magnetic run in fifty ended in another state."}, "notes": ["A learned potential took the relaxation's first steps, and DFT finished it. No distortion of lower symmetry was looked for, except any that an order of spins or orbitals brings, so the crystal may be unstable against one.", "The hull is built from a list of measured and predicted phases of these elements, in the same method. Most of those were relaxed by a learned potential and then loosely by DFT, which in a few left the potential's cell as it was.", "In our tests the cohesive energies of 22 transition metals missed by 0.4 eV per atom on average, and a compound carries its elements' errors in proportion.", "The states at the Fermi level are averaged over about 0.1 eV.", "The formation energy is relative to fcc Ag, trigonal Se and F₂ molecules.", "Our list of phases has no other structure of this formula, so none was compared."], "caution": "Some of these results are doubtful; see the notes after them.", "structure": {"cell": {"a": 5.204, "c": 5.044}, "sites": [["Ag", "1a", 0, 0, 0], ["Se", "1d", "1/3", "2/3", 0.5], ["F", "6l", 0.0478, 0.3733, 0.2831]], "relaxed_in": "r²SCAN", "before_relaxation": {"source": "a calculated one from the Alexandria database", "space_group": "P312", "cell": {"a": 5.326, "c": 5.074}, "sites": [["Ag", "1a", 0, 0, 0], ["Se", "1d", "1/3", "2/3", 0.5], ["F", "6l", 0.0504, 0.3737, 0.2813]]}}, "values": {"formation_energy_eV_per_atom": -1.541, "energy_above_hull_meV_per_atom": 86, "cohesive_energy_eV_per_atom": 2.87, "band_gap_eV": 0.0, "states_at_fermi_level_per_eV_per_atom": 0.27, "unenhanced_sommerfeld_coefficient_mJ_per_K2_per_mol_of_atoms": 0.63, "density_g_per_cm3": 4.22, "volume_Å3_per_atom": 14.79, "magnetic_order": "none", "dimensions_of_bonding": 3, "is_polar": false, "nearest_neighbours_Å": {"Se–F": 1.86, "Ag–F": 2.32}, "neighbours": {"Ag": "6 F at 2.32 Å [AgF₆ octahedron, angles 86 to 102°]", "Se": "6 F at 1.86 Å [SeF₆ octahedron]", "F": "1 Se at 1.86 Å and 1 Ag at 2.32 Å (Se–F–Ag 139°)"}, "lowest_mixture_of_other_formulas": [{"formula": "AgSeF5", "space_group": "Pnma", "share_of_atoms": 0.5, "formation_energy_eV_per_atom": -1.623, "structure_is_by_analogy": true}, {"formula": "SeF6", "space_group": "R-3", "share_of_atoms": 0.375, "formation_energy_eV_per_atom": -1.76, "structure_is_by_analogy": true}, {"formula": "Ag3F4", "space_group": "I-42d", "share_of_atoms": 0.125, "formation_energy_eV_per_atom": -1.241, "structure_is_by_analogy": true}], "energy_above_that_mixture_meV_per_atom": 86}, "notes_on_the_results": {"notes": ["Through its 6 F, Ag shares corners with 6 Se. Through its 6 F, Se shares corners with 6 Ag.", "The relaxed crystal is itself among the listed phases, one from Alexandria.", "No lower state came from starting with parallel or opposed spins. The first, coarse run had moments, which died in the relaxation.", "In our runs, under 1% of the halogen-rich crystals that began from a measured structure were metals without moments. So the real crystal may distort, split its valences or take moments, and have a gap, though HSE06 seldom opened one in such a metal's own structure."]}, "run_times": {"relaxation_and_ground_state": ["The learned potential PET-MAD, first guess at the structure, which DFT may not use (8 atoms): 13 s on 4 vCPUs (AMD EPYC).", "r²SCAN single point, 8 runs: from 6 s (8 atoms, 192 k-points, light settings) to 18 s (8 atoms, 10×10×10 k-mesh) on 4 vCPUs (AMD EPYC), summing to 99 s.", "r²SCAN single point, 2 runs (16 atoms, 96 k-points, spin-polarised, light settings): 11 to 12 s each on 16 vCPUs (AMD EPYC).", "r²SCAN relaxation, 2 runs (8 atoms, 7×7×7 k-mesh, spin-polarised, 7 steps): 15 to 16 s each on 16 vCPUs (AMD EPYC).", "r²SCAN single point with band energies (8 atoms, 8×8×8 k-mesh, bands at 249 k-points): 7 s on 16 vCPUs (AMD EPYC).", "Together these used 24 vCPU-minutes."]}}